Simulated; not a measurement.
{"formula": "CaLaCuTeS2", "space_group": "Cmcm", "property": "orbital make-up of the electronic states", "method": {"name": "r²SCAN+rVV10, with Löwdin's projections of the states", "program": "our DFT code", "known_error": "In our tests on 61 crystals, our DFT code and VASP agreed within 0.05 eV on a centre and 1 point on a share nine times in ten, but another choice of orbitals often changes a share by 10 to 60% of itself, and typically moves a centre by 0.1 eV, or by 0.3 for an early metal's d and 0.7 for a metal's p."}, "notes": ["Our DFT code projects the states on free atoms' orbitals, made orthogonal by Löwdin's method, and our own script averages over energy, so counts and shares are approximate.", "A shell's centre is the mean energy of the middle 80% of its filled states, over all its element's atoms, and its marks are the means around their 10% and 90% points. Its count includes its share of the bonds, so a formally empty shell has one too.", "Energies are from the valence-band top, and states are counted down to −12 eV, or −17 for La 5d, Te 5s, Te 5p and S 3p. A shell may have gaps between its marks, so its centre is a mean and needn't be a level. Weight in a distant band can pull a mark far out, and the centre too.", "The shares of the highest filled and the lowest empty state are means over any states that are degenerate with them. Those within 0.3 eV can differ, since a flatter band nearby can outweigh that state.", "The rest of the states lies in shells that aren't named, such as most elements' outer s, or in no orbital, as between the atoms. Most metals' empty p shells aren't projected on, so their neighbours' counts and shares take in part of that weight.", "The empty d shell of Ca is projected on for the shares, and not for the counts.", "The d shells of Ca and La are wide enough to take in part of the neighbours' states, so their weight in the filled states can be too high.", "The f shell of La is empty in the free atom, so its count is mixed in from other states, and its weight in the filled states depends much on the projection.", "These states are calculated without spin–orbit coupling, which would split Te 5p.", "The remaining notes are on the crystal's structure and ground state.", "r²SCAN+rVV10 puts Cu's and Ag's filled d levels too high, so such a compound's gap is typically 0.6 to 1.1 eV too narrow, and can close."], "values": {"filled_shells": {"La 5d": {"electrons_per_atom": 1.9, "centre_eV": null, "lower_mark_eV": null, "upper_mark_eV": -1.2}, "La 4f": {"electrons_per_atom": 0.2, "centre_eV": -1.86, "lower_mark_eV": -3.9, "upper_mark_eV": -0.6}, "Cu 3d": {"electrons_per_atom": 9.7, "centre_eV": -2.31, "lower_mark_eV": -3.6, "upper_mark_eV": -1.0}, "Te 5s": {"electrons_per_atom": 1.8, "centre_eV": -10.99, "lower_mark_eV": -11.3, "upper_mark_eV": -9.2}, "Te 5p": {"electrons_per_atom": 4.9, "centre_eV": -2.53, "lower_mark_eV": -4.4, "upper_mark_eV": -0.7}, "S 3p": {"electrons_per_atom": 4.9, "centre_eV": -3.09, "lower_mark_eV": -4.4, "upper_mark_eV": -1.3}}, "shares_within_0.3_eV_of_the_valence_band_top_percent": {"Te 5p": 54, "Cu 3d": 26, "S 3p": 7, "Ca 3d": 4, "La 5d": 3, "La 4f": 3, "the rest": 2}, "shares_within_0.3_eV_of_the_conduction_band_bottom_percent": {"La 5d": 59, "Ca 3d": 24, "S 3p": 5, "Cu 3d": 3, "La 4f": 2, "Te 5p": 1, "the rest": 6}, "shares_of_the_highest_filled_state_percent": {"Te 5p": 61, "Cu 3d": 25, "S 3p": 5, "Ca 3d": 4, "La 4f": 4, "the rest": 2}, "shares_of_the_lowest_empty_state_percent": {"La 5d": 59, "Ca 3d": 26, "Cu 3d": 5, "S 3p": 4, "Te 5p": 1, "the rest": 5}}, "structure": {"cell": {"a": 4.044, "b": 13.426, "c": 11.54}, "sites": [["Ca", "4c", 0, 0.2093, 0.25], ["La", "4a", 0, 0, 0], ["Cu", "4c", 0, 0.519, 0.25], ["Te", "4c", 0, 0.8939, 0.25], ["S", "8f", 0, 0.3719, 0.5949]], "relaxed_in": "r²SCAN+rVV10", "starting_structure": "a calculated one from the Open Quantum Materials Database"}, "ground_state": {"method": "r²SCAN+rVV10", "program": "our DFT code", "energy_above_hull_meV_per_atom": 125, "magnetic_order": "none"}, "notes_on_the_results": {"notes": ["Part of La 5d lies far down, among the s bands, which pull its lower mark down to −11.4 eV, and can pull its centre too, which comes out at −3.74 eV, so neither is given as a value."]}, "run_times": {"this_property": ["Our DFT code, r²SCAN+rVV10 single point with density of states, 2 runs (12 atoms, 147 k-points, 980-point k-mesh for the density of states): 26 to 44 s each on 16 vCPUs (AMD EPYC).", "Of these, the runs added for the analysis of the shells (methods run: r²SCAN+rVV10) used 12 vCPU-minutes.", "Of these, the runs added for the analysis of the band edges (methods run: r²SCAN+rVV10) used 6.9 vCPU-minutes.", "A calculation may also rest on runs that weren't added for it."]}}